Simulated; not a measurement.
{"material": "amorphous Hf₀.₈Si₀.₂O₁.₄₅N₀.₃₆ on 4H-SiC", "family": "amorphous insulators on GaN and silicon carbide", "design": {"channel": "4H-SiC", "host": "Hf", "guest": "Si", "share": 0.2, "nitrogen": 0.2}, "what": "one periodic stack of amorphous Hf₀.₈Si₀.₂O₁.₄₅N₀.₃₆ and 4H-SiC(0001), with two interfaces", "formula": "Hf28C120H24N14O61Si127", "method": "Quenched from the melt with the learned potential PET-MAD, and partly relaxed in r²SCAN with the channel's inner planes held. The barriers use this stack's line-up, HSE06 edges for the channel, and dielectric-dependent PBE0 edges for the vibrating glass. The channel is two mirrored halves, whose backs are capped with hydrogen and face each other across a gap.", "check_against_measurements": {"summary": "Barriers for holes were compared with 18 photoemission values from three groups, mostly of simple oxides on GaN. A change of insulator within one group's values was 0.63 eV off, against 1.03 eV for predicting no change, but among the metal oxides alone it was hardly better than predicting no change. Barriers for electrons failed the same check (1.6 eV off, no better than no change), and oxynitrides, the interface's own dipole and the other properties are unchecked.", "properties": {"barrier for holes": {"bar": "missed, with an error in a change of 0.63 eV, where 0.5 was allowed and predicting no change gives 1.03", "least_change_taken_as_resolved": "0.65 eV"}}, "failed": {"barrier for electrons": "an error in a change of 1.63 eV, against a bar of 0.50 and 1.60 for predicting no change"}}, "known_limit": "Against 12 measured cases on GaN and SiC, ten of this method's conduction edges were within about 0.8 eV, as often high as low. MgO's was about 3 eV too low, and that of an oxide of Al and Ti 1.5 eV too high. So a change in the barrier for electrons between insulators was no better than predicting none.", "caveats": ["By our own rule, a cell is partly crystallised if its cations' strongest Bragg peak is over half a perfect crystal's. Glassy ones have 0.15 to 0.4 of it, and some lie between.", "The hybrid's gaps of these glasses can miss those of real films by about 2 eV either way. Silica's is 9.9 eV against a measured 8.9 (Afanas'ev and Stesmans, 2000), and MgO's barriers on GaN are 2.3 eV for holes and 0.1 for electrons, against a measured 1.2 and 2.8 (Supardan and colleagues, 2019)."], "against_photoemission": "This very pair wasn't compared. In the check's HfO₂ on 4H-SiC, the insulator's conduction edge over the channel's valence edge is 0.23 eV above one group's measured value, and the barrier for holes is 0.57 eV above one group's measured value. Nitrogen moves the valence edge, and this design may miss by another amount.", "quench_ps": 13.8, "partly_crystallised": false, "strongest_bragg_peak_of_the_cations": 0.27, "barriers_ev": {"electrons": 1.021, "holes": 1.134}, "r2scan_gap_at_one_k_point_ev": 2.615, "largest_force_left_ev_angstrom": 0.094, "structure_from_learned_potential": {"lattice_angstrom": [[9.228, 5.328, 0.0], [-9.228, 5.328, 0.0], [0.0, 0.0, 43.718]], "sites_fractional": [["Si", 0.9981, 0.4999, 0.6272], ["Si", 0.1706, 0.8363, 0.6273], ["Si", 0.0046, 0.0026, 0.6235], ["Si", 0.1681, 0.3356, 0.6261], ["Si", 0.3359, 0.6682, 0.6282], ["Si", 0.3372, 0.1703, 0.627], ["Si", 0.5033, 0.5036, 0.6284], ["Si", 0.6751, 0.8394, 0.6266], ["Si", 0.5026, 0.0016, 0.6267], ["Si", 0.6692, 0.3349, 0.6265], ["Si", 0.834, 0.6677, 0.6264], ["Si", 0.8375, 0.1703, 0.6262], ["C", 0.1684, 0.6671, 0.6136], ["C", 0.3362, 0.003, 0.6125], ["C", 0.1716, 0.1705, 0.6118], ["C", 0.3365, 0.5029, 0.6131], ["C", 0.5036, 0.8342, 0.6134], ["C", 0.5032, 0.3368, 0.6132], ["C", 0.6684, 0.6696, 0.6128], ["C", 0.8371, 0.0044, 0.6116], ["C", 0.6695, 0.1685, 0.6128], ["C", 0.8337, 0.501, 0.6122], ["C", 0.0025, 0.8334, 0.612], ["C", 0.0015, 0.336, 0.6124], ["Si", 0.167, 0.6665, 0.5697], ["Si", 0.3336, 0.0005, 0.5693], ["Si", 0.168, 0.1677, 0.5688], ["Si", 0.3341, 0.5009, 0.5696], ["Si", 0.5003, 0.8329, 0.5696], ["Si", 0.5004, 0.334, 0.5695], ["Si", 0.6665, 0.6669, 0.5694], ["Si", 0.8334, 0.0007, 0.5686], ["Si", 0.667, 0.167, 0.5692], ["Si", 0.8332, 0.5001, 0.5691], ["Si", 0.0004, 0.8328, 0.5689], ["Si", 0.0001, 0.334, 0.5691], ["C", 0.1667, 0.5, 0.555], ["C", 0.3333, 0.8333, 0.555], ["C", 0.1667, 1.0, 0.555], ["C", 0.3333, 0.3333, 0.555], ["C", 0.5, 0.6667, 0.555], ["C", 0.5, 0.1667, 0.555], ["C", 0.6667, 0.5, 0.555], ["C", 0.8333, 0.8333, 0.555], ["C", 0.6667, 1.0, 0.555], ["C", 0.8333, 0.3333, 0.555], ["C", 0.0, 0.6667, 0.555], ["C", 0.0, 0.1667, 0.555], ["Si", 0.1667, 0.5, 0.5117], ["Si", 0.3333, 0.8333, 0.5117], ["Si", 0.1667, 1.0, 0.5117], ["Si", 0.3333, 0.3333, 0.5117], ["Si", 0.5, 0.6667, 0.5117], ["Si", 0.5, 0.1667, 0.5117], ["Si", 0.6667, 0.5, 0.5117], ["Si", 0.8333, 0.8333, 0.5117], ["Si", 0.6667, 1.0, 0.5117], ["Si", 0.8333, 0.3333, 0.5117], ["Si", 0.0, 0.6667, 0.5117], ["Si", 0.0, 0.1667, 0.5117], ["C", 0.1667, 0.6667, 0.4972], ["C", 0.3333, 0.0, 0.4972], ["C", 0.1667, 0.1667, 0.4972], ["C", 0.3333, 0.5, 0.4972], ["C", 0.5, 0.8333, 0.4972], ["C", 0.5, 0.3333, 0.4972], ["C", 0.6667, 0.6667, 0.4972], ["C", 0.8333, 0.0, 0.4972], ["C", 0.6667, 0.1667, 0.4972], ["C", 0.8333, 0.5, 0.4972], ["C", 0.0, 0.8333, 0.4972], ["C", 0.0, 0.3333, 0.4972], ["Si", 0.1667, 0.6667, 0.454], ["Si", 0.3333, 0.0, 0.454], ["Si", 0.1667, 0.1667, 0.454], ["Si", 0.3333, 0.5, 0.454], ["Si", 0.5, 0.8333, 0.454], ["Si", 0.5, 0.3333, 0.454], ["Si", 0.6667, 0.6667, 0.454], ["Si", 0.8333, 0.0, 0.454], ["Si", 0.6667, 0.1667, 0.454], ["Si", 0.8333, 0.5, 0.454], ["Si", 0.0, 0.8333, 0.454], ["Si", 0.0, 0.3333, 0.454], ["C", 1.0, 0.5, 0.4398], ["C", 0.1667, 0.8333, 0.4398], ["C", 0.0, 0.0, 0.4398], ["C", 0.1667, 0.3333, 0.4398], ["C", 0.3333, 0.6667, 0.4398], ["C", 0.3333, 0.1667, 0.4398], ["C", 0.5, 0.5, 0.4398], ["C", 0.6667, 0.8333, 0.4398], ["C", 0.5, 1.0, 0.4398], ["C", 0.6667, 0.3333, 0.4398], ["C", 0.8333, 0.6667, 0.4398], ["C", 0.8333, 0.1667, 0.4398], ["Si", 1.0, 0.5, 0.3965], ["Si", 0.1667, 0.8333, 0.3965], ["Si", 0.0, 0.0, 0.3965], ["Si", 0.1667, 0.3333, 0.3965], ["Si", 0.3333, 0.6667, 0.3965], ["Si", 0.3333, 0.1667, 0.3965], ["Si", 0.5, 0.5, 0.3965], ["Si", 0.6667, 0.8333, 0.3965], ["Si", 0.5, 1.0, 0.3965], ["Si", 0.6667, 0.3333, 0.3965], ["Si", 0.8333, 0.6667, 0.3965], ["Si", 0.8333, 0.1667, 0.3965], ["C", 0.1667, 0.6667, 0.382], ["C", 0.3333, 0.0, 0.382], ["C", 0.1667, 0.1667, 0.382], ["C", 0.3333, 0.5, 0.382], ["C", 0.5, 0.8333, 0.382], ["C", 0.5, 0.3333, 0.382], ["C", 0.6667, 0.6667, 0.382], ["C", 0.8333, 0.0, 0.382], ["C", 0.6667, 0.1667, 0.382], ["C", 0.8333, 0.5, 0.382], ["C", 0.0, 0.8333, 0.382], ["C", 0.0, 0.3333, 0.382], ["H", 0.1667, 0.6667, 0.3576], ["H", 0.3333, 0.0, 0.3576], ["H", 0.1667, 0.1667, 0.3576], ["H", 0.3333, 0.5, 0.3576], ["H", 0.5, 0.8333, 0.3576], ["H", 0.5, 0.3333, 0.3576], ["H", 0.6667, 0.6667, 0.3576], ["H", 0.8333, 0.0, 0.3576], ["H", 0.6667, 0.1667, 0.3576], ["H", 0.8333, 0.5, 0.3576], ["H", 0.0, 0.8333, 0.3576], ["H", 0.0, 0.3333, 0.3576], ["Si", 0.0021, 0.5031, 0.0006], ["Si", 0.1611, 0.8322, 0.9983], ["Si", 0.9982, 0.0043, 0.0009], ["Si", 0.1635, 0.3296, 0.9993], ["Si", 0.3333, 0.6674, 0.9996], ["Si", 0.3276, 0.1668, 0.9983], ["Si", 0.499, 0.5002, 0.0], ["Si", 0.6648, 0.833, 0.9999], ["Si", 0.4971, 0.9958, 0.0002], ["Si", 0.6604, 0.3286, 0.0003], ["Si", 0.8324, 0.671, 0.9991], ["Si", 0.8272, 0.1652, 0.0012], ["C", 0.1673, 0.6689, 0.0143], ["C", 0.3301, 0.9998, 0.0123], ["C", 0.1661, 0.1681, 0.0149], ["C", 0.3301, 0.4986, 0.0132], ["C", 0.4979, 0.8315, 0.0148], ["C", 0.496, 0.3314, 0.0141], ["C", 0.6657, 0.6665, 0.0141], ["C", 0.8301, 0.0005, 0.0146], ["C", 0.662, 0.1647, 0.015], ["C", 0.8308, 0.5, 0.0125], ["C", 0.9979, 0.8352, 0.0142], ["C", 0.998, 0.3327, 0.014], ["Si", 0.1672, 0.6675, 0.0575], ["Si", 0.3324, 0.0, 0.0567], ["Si", 0.1671, 0.1672, 0.0577], ["Si", 0.3325, 0.4996, 0.0572], ["Si", 0.4994, 0.8329, 0.0577], ["Si", 0.499, 0.3326, 0.0574], ["Si", 0.6668, 0.6667, 0.0574], ["Si", 0.8326, 0.9999, 0.0577], ["Si", 0.6657, 0.1662, 0.058], ["Si", 0.8328, 0.5002, 0.0571], ["Si", 0.9997, 0.8336, 0.0574], ["Si", 0.0001, 0.3332, 0.0575], ["C", 0.1667, 0.5, 0.0719], ["C", 0.3333, 0.8333, 0.0719], ["C", 0.1667, 1.0, 0.0719], ["C", 0.3333, 0.3333, 0.0719], ["C", 0.5, 0.6667, 0.0719], ["C", 0.5, 0.1667, 0.0719], ["C", 0.6667, 0.5, 0.0719], ["C", 0.8333, 0.8333, 0.0719], ["C", 0.6667, 1.0, 0.0719], ["C", 0.8333, 0.3333, 0.0719], ["C", 0.0, 0.6667, 0.0719], ["C", 0.0, 0.1667, 0.0719], ["Si", 0.1667, 0.5, 0.1152], ["Si", 0.3333, 0.8333, 0.1152], ["Si", 0.1667, 1.0, 0.1152], ["Si", 0.3333, 0.3333, 0.1152], ["Si", 0.5, 0.6667, 0.1152], ["Si", 0.5, 0.1667, 0.1152], ["Si", 0.6667, 0.5, 0.1152], ["Si", 0.8333, 0.8333, 0.1152], ["Si", 0.6667, 1.0, 0.1152], ["Si", 0.8333, 0.3333, 0.1152], ["Si", 0.0, 0.6667, 0.1152], ["Si", 0.0, 0.1667, 0.1152], ["C", 0.1667, 0.6667, 0.1296], ["C", 0.3333, 0.0, 0.1296], ["C", 0.1667, 0.1667, 0.1296], ["C", 0.3333, 0.5, 0.1296], ["C", 0.5, 0.8333, 0.1296], ["C", 0.5, 0.3333, 0.1296], ["C", 0.6667, 0.6667, 0.1296], ["C", 0.8333, 0.0, 0.1296], ["C", 0.6667, 0.1667, 0.1296], ["C", 0.8333, 0.5, 0.1296], ["C", 0.0, 0.8333, 0.1296], ["C", 0.0, 0.3333, 0.1296], ["Si", 0.1667, 0.6667, 0.1728], ["Si", 0.3333, 0.0, 0.1728], ["Si", 0.1667, 0.1667, 0.1728], ["Si", 0.3333, 0.5, 0.1728], ["Si", 0.5, 0.8333, 0.1728], ["Si", 0.5, 0.3333, 0.1728], ["Si", 0.6667, 0.6667, 0.1728], ["Si", 0.8333, 0.0, 0.1728], ["Si", 0.6667, 0.1667, 0.1728], ["Si", 0.8333, 0.5, 0.1728], ["Si", 0.0, 0.8333, 0.1728], ["Si", 0.0, 0.3333, 0.1728], ["C", 1.0, 0.5, 0.1871], ["C", 0.1667, 0.8333, 0.1871], ["C", 0.0, 0.0, 0.1871], ["C", 0.1667, 0.3333, 0.1871], ["C", 0.3333, 0.6667, 0.1871], ["C", 0.3333, 0.1667, 0.1871], ["C", 0.5, 0.5, 0.1871], ["C", 0.6667, 0.8333, 0.1871], ["C", 0.5, 1.0, 0.1871], ["C", 0.6667, 0.3333, 0.1871], ["C", 0.8333, 0.6667, 0.1871], ["C", 0.8333, 0.1667, 0.1871], ["Si", 1.0, 0.5, 0.2304], ["Si", 0.1667, 0.8333, 0.2304], ["Si", 0.0, 0.0, 0.2304], ["Si", 0.1667, 0.3333, 0.2304], ["Si", 0.3333, 0.6667, 0.2304], ["Si", 0.3333, 0.1667, 0.2304], ["Si", 0.5, 0.5, 0.2304], ["Si", 0.6667, 0.8333, 0.2304], ["Si", 0.5, 1.0, 0.2304], ["Si", 0.6667, 0.3333, 0.2304], ["Si", 0.8333, 0.6667, 0.2304], ["Si", 0.8333, 0.1667, 0.2304], ["C", 0.1667, 0.6667, 0.2448], ["C", 0.3333, 0.0, 0.2448], ["C", 0.1667, 0.1667, 0.2448], ["C", 0.3333, 0.5, 0.2448], ["C", 0.5, 0.8333, 0.2448], ["C", 0.5, 0.3333, 0.2448], ["C", 0.6667, 0.6667, 0.2448], ["C", 0.8333, 0.0, 0.2448], ["C", 0.6667, 0.1667, 0.2448], ["C", 0.8333, 0.5, 0.2448], ["C", 0.0, 0.8333, 0.2448], ["C", 0.0, 0.3333, 0.2448], ["H", 0.1667, 0.6667, 0.2693], ["H", 0.3333, 0.0, 0.2693], ["H", 0.1667, 0.1667, 0.2693], ["H", 0.3333, 0.5, 0.2693], ["H", 0.5, 0.8333, 0.2693], ["H", 0.5, 0.3333, 0.2693], ["H", 0.6667, 0.6667, 0.2693], ["H", 0.8333, 0.0, 0.2693], ["H", 0.6667, 0.1667, 0.2693], ["H", 0.8333, 0.5, 0.2693], ["H", 0.0, 0.8333, 0.2693], ["H", 0.0, 0.3333, 0.2693], ["O", 0.5198, 0.1337, 0.8051], ["N", 0.2926, 0.1979, 0.8304], ["Hf", 0.6621, 0.6859, 0.6953], ["O", 0.0175, 0.9121, 0.9176], ["Si", 0.3042, 0.7785, 0.801], ["N", 0.6772, 0.0479, 0.7775], ["O", 0.6384, 0.3061, 0.9624], ["O", 0.0762, 0.1244, 0.7133], ["O", 0.5215, 0.9382, 0.7277], ["O", 0.811, 0.3239, 0.9138], ["Si", 0.6848, 0.9958, 0.7415], ["Hf", 0.4034, 0.5402, 0.7622], ["O", 0.0729, 0.9793, 0.7665], ["N", 0.9905, 0.671, 0.9077], ["Hf", 0.0887, 0.3746, 0.8686], ["O", 0.3108, 0.6531, 0.7791], ["O", 0.1253, 0.491, 0.9085], ["Si", 0.9775, 0.855, 0.7903], ["N", 0.5068, 0.5077, 0.6683], ["Hf", 0.3596, 0.1461, 0.8713], ["O", 0.0058, 0.0241, 0.9643], ["O", 0.3633, 0.8072, 0.9097], ["Hf", 0.1778, 0.1997, 0.7564], ["O", 0.301, 0.3667, 0.7867], ["O", 0.4831, 0.641, 0.7193], ["O", 0.3403, 0.1755, 0.6651], ["Hf", 0.3594, 0.8554, 0.6944], ["O", 0.8047, 0.1427, 0.7215], ["N", 0.9607, 0.4165, 0.7843], ["Hf", 0.636, 0.1356, 0.932], ["O", 0.8102, 0.8045, 0.8022], ["Hf", 0.0393, 0.8476, 0.8735], ["Hf", 0.5224, 0.7881, 0.9285], ["O", 0.9929, 0.1682, 0.7727], ["Hf", 0.4794, 0.3224, 0.8056], ["O", 0.0199, 0.5074, 0.963], ["O", 0.3184, 0.1799, 0.9601], ["O", 0.597, 0.616, 0.837], ["Hf", 0.9859, 0.3305, 0.9373], ["O", 0.3542, 0.3311, 0.7187], ["Hf", 0.1883, 0.6835, 0.9308], ["O", 0.975, 0.4923, 0.6647], ["Hf", 0.4588, 0.0758, 0.7567], ["O", 0.1293, 0.0766, 0.8756], ["O", 0.3388, 0.674, 0.9615], ["Hf", 0.8833, 0.0379, 0.693], ["O", 0.9489, 0.692, 0.7796], ["O", 0.5004, 0.9933, 0.6637], ["O", 0.1557, 0.6956, 0.8198], ["Hf", 0.9958, 0.6669, 0.6933], ["O", 0.1463, 0.3121, 0.9608], ["O", 0.7181, 0.4217, 0.8007], ["O", 0.4558, 0.8627, 0.8205], ["Si", 0.5842, 0.0248, 0.8116], ["Hf", 0.5048, 0.3512, 0.935], ["Hf", 0.9409, 0.5422, 0.8166], ["O", 0.3676, 0.1889, 0.7674], ["O", 0.6596, 0.8297, 0.9632], ["Hf", 0.4729, 0.4923, 0.8715], ["N", 0.14, 0.8146, 0.9593], ["O", 0.8436, 0.1727, 0.6647], ["O", 0.6678, 0.3268, 0.6649], ["Si", 0.9863, 0.7715, 0.9395], ["O", 0.1665, 0.3409, 0.6633], ["O", 0.5144, 0.6407, 0.9023], ["Hf", 0.3059, 0.474, 0.694], ["N", 0.6267, 0.2723, 0.729], ["Si", 0.7658, 0.7389, 0.8374], ["O", 0.5016, 0.4946, 0.9629], ["Hf", 0.1609, 0.0053, 0.6932], ["O", 0.8171, 0.1748, 0.9632], ["O", 0.8294, 0.6635, 0.6638], ["O", 0.3096, 0.8904, 0.7756], ["O", 0.7431, 0.8904, 0.7254], ["Hf", 0.8264, 0.0456, 0.873], ["O", 0.0568, 0.9351, 0.8248], ["O", 0.8657, 0.6551, 0.8479], ["O", 0.7065, 0.8563, 0.6647], ["Hf", 0.7994, 0.3098, 0.6991], ["O", 0.8428, 0.6873, 0.961], ["Hf", 0.1268, 0.1341, 0.9285], ["O", 0.5015, 0.1731, 0.9087], ["O", 0.3377, 0.2924, 0.9033], ["O", 0.5367, 0.3399, 0.8529], ["N", 0.0057, 0.1822, 0.8384], ["O", 0.7145, 0.083, 0.8369], ["Si", 0.1178, 0.1097, 0.8378], ["O", 0.2503, 0.9301, 0.8693], ["O", 0.5071, 0.9906, 0.9627], ["O", 0.6465, 0.4805, 0.9031], ["Hf", 0.8922, 0.2145, 0.8016], ["O", 0.6672, 0.9918, 0.9068], ["N", 0.1757, 0.8407, 0.6667], ["Hf", 0.7482, 0.4771, 0.7565], ["O", 0.3318, 0.0197, 0.7159], ["O", 0.0104, 0.0104, 0.6608], ["Hf", 0.8278, 0.486, 0.887], ["O", 0.6842, 0.5354, 0.7157], ["O", 0.2897, 0.4699, 0.8561], ["Hf", 0.1046, 0.5425, 0.7513], ["O", 0.1832, 0.7064, 0.7181], ["N", 0.9148, 0.4908, 0.7244], ["O", 0.5701, 0.5012, 0.7706], ["N", 0.9321, 0.4219, 0.8537], ["O", 0.9769, 0.8328, 0.7085], ["N", 0.8298, 0.8675, 0.8647], ["Hf", 0.5156, 0.3329, 0.6967], ["N", 0.9962, 0.197, 0.9037], ["O", 0.337, 0.6694, 0.6669], ["N", 0.2015, 0.4391, 0.7352]]}, "structure_after_r2scan": {"lattice_angstrom": [[9.228, 5.328, 0.0], [-9.228, 5.328, 0.0], [0.0, 0.0, 43.718]], "sites_fractional": [["Si", 0.9973, 0.4979, 0.6272], ["Si", 0.1696, 0.834, 0.6275], ["Si", 0.0038, 0.0009, 0.6237], ["Si", 0.1671, 0.3336, 0.6263], ["Si", 0.3351, 0.6661, 0.628], ["Si", 0.3362, 0.1678, 0.627], ["Si", 0.502, 0.501, 0.6286], ["Si", 0.6745, 0.8375, 0.6268], ["Si", 0.5018, 0.9997, 0.6269], ["Si", 0.6686, 0.3327, 0.6266], ["Si", 0.8333, 0.6657, 0.6265], ["Si", 0.837, 0.1685, 0.6263], ["C", 0.1677, 0.6653, 0.6136], ["C", 0.3355, 0.001, 0.6126], ["C", 0.1707, 0.1688, 0.6119], ["C", 0.3356, 0.5008, 0.6131], ["C", 0.5032, 0.8327, 0.6135], ["C", 0.5025, 0.3346, 0.6133], ["C", 0.6677, 0.6677, 0.6129], ["C", 0.8367, 0.0028, 0.6117], ["C", 0.669, 0.1666, 0.6129], ["C", 0.833, 0.4993, 0.6122], ["C", 0.0017, 0.8319, 0.6121], ["C", 0.0011, 0.3343, 0.6124], ["Si", 0.1668, 0.6662, 0.5698], ["Si", 0.3334, 0.0001, 0.5695], ["Si", 0.1679, 0.1673, 0.5689], ["Si", 0.334, 0.5005, 0.5697], ["Si", 0.5003, 0.8326, 0.5697], ["Si", 0.5004, 0.3337, 0.5696], ["Si", 0.6663, 0.6665, 0.5695], ["Si", 0.8334, 0.0005, 0.5688], ["Si", 0.667, 0.1666, 0.5694], ["Si", 0.8331, 0.4997, 0.5692], ["Si", 0.0004, 0.8326, 0.5691], ["Si", 0.0, 0.3337, 0.5692], ["C", 0.1667, 0.5, 0.555], ["C", 0.3333, 0.8333, 0.555], ["C", 0.1667, 1.0, 0.555], ["C", 0.3333, 0.3333, 0.555], ["C", 0.5, 0.6667, 0.555], ["C", 0.5, 0.1667, 0.555], ["C", 0.6667, 0.5, 0.555], ["C", 0.8333, 0.8333, 0.555], ["C", 0.6667, 1.0, 0.555], ["C", 0.8333, 0.3333, 0.555], ["C", 0.0, 0.6667, 0.555], ["C", 0.0, 0.1667, 0.555], ["Si", 0.1667, 0.5, 0.5117], ["Si", 0.3333, 0.8333, 0.5117], ["Si", 0.1667, 1.0, 0.5117], ["Si", 0.3333, 0.3333, 0.5117], ["Si", 0.5, 0.6667, 0.5117], ["Si", 0.5, 0.1667, 0.5117], ["Si", 0.6667, 0.5, 0.5117], ["Si", 0.8333, 0.8333, 0.5117], ["Si", 0.6667, 1.0, 0.5117], ["Si", 0.8333, 0.3333, 0.5117], ["Si", 0.0, 0.6667, 0.5117], ["Si", 0.0, 0.1667, 0.5117], ["C", 0.1667, 0.6667, 0.4972], ["C", 0.3333, 0.0, 0.4972], ["C", 0.1667, 0.1667, 0.4972], ["C", 0.3333, 0.5, 0.4972], ["C", 0.5, 0.8333, 0.4972], ["C", 0.5, 0.3333, 0.4972], ["C", 0.6667, 0.6667, 0.4972], ["C", 0.8333, 0.0, 0.4972], ["C", 0.6667, 0.1667, 0.4972], ["C", 0.8333, 0.5, 0.4972], ["C", 0.0, 0.8333, 0.4972], ["C", 0.0, 0.3333, 0.4972], ["Si", 0.1667, 0.6667, 0.454], ["Si", 0.3333, 0.0, 0.454], ["Si", 0.1667, 0.1667, 0.454], ["Si", 0.3333, 0.5, 0.454], ["Si", 0.5, 0.8333, 0.454], ["Si", 0.5, 0.3333, 0.454], ["Si", 0.6667, 0.6667, 0.454], ["Si", 0.8333, 0.0, 0.454], ["Si", 0.6667, 0.1667, 0.454], ["Si", 0.8333, 0.5, 0.454], ["Si", 0.0, 0.8333, 0.454], ["Si", 0.0, 0.3333, 0.454], ["C", 1.0, 0.5, 0.4398], ["C", 0.1667, 0.8333, 0.4398], ["C", 0.0, 0.0, 0.4398], ["C", 0.1667, 0.3333, 0.4398], ["C", 0.3333, 0.6667, 0.4398], ["C", 0.3333, 0.1667, 0.4398], ["C", 0.5, 0.5, 0.4398], ["C", 0.6667, 0.8333, 0.4398], ["C", 0.5, 1.0, 0.4398], ["C", 0.6667, 0.3333, 0.4398], ["C", 0.8333, 0.6667, 0.4398], ["C", 0.8333, 0.1667, 0.4398], ["Si", 1.0, 0.5, 0.3965], ["Si", 0.1667, 0.8333, 0.3965], ["Si", 0.0, 0.0, 0.3965], ["Si", 0.1667, 0.3333, 0.3965], ["Si", 0.3333, 0.6667, 0.3965], ["Si", 0.3333, 0.1667, 0.3965], ["Si", 0.5, 0.5, 0.3965], ["Si", 0.6667, 0.8333, 0.3965], ["Si", 0.5, 1.0, 0.3965], ["Si", 0.6667, 0.3333, 0.3965], ["Si", 0.8333, 0.6667, 0.3965], ["Si", 0.8333, 0.1667, 0.3965], ["C", 0.1667, 0.6667, 0.382], ["C", 0.3333, 0.0, 0.382], ["C", 0.1667, 0.1667, 0.382], ["C", 0.3333, 0.5, 0.382], ["C", 0.5, 0.8333, 0.382], ["C", 0.5, 0.3333, 0.382], ["C", 0.6667, 0.6667, 0.382], ["C", 0.8333, 0.0, 0.382], ["C", 0.6667, 0.1667, 0.382], ["C", 0.8333, 0.5, 0.382], ["C", 0.0, 0.8333, 0.382], ["C", 0.0, 0.3333, 0.382], ["H", 0.1667, 0.6667, 0.3576], ["H", 0.3333, 0.0, 0.3576], ["H", 0.1667, 0.1667, 0.3576], ["H", 0.3333, 0.5, 0.3576], ["H", 0.5, 0.8333, 0.3576], ["H", 0.5, 0.3333, 0.3576], ["H", 0.6667, 0.6667, 0.3576], ["H", 0.8333, 0.0, 0.3576], ["H", 0.6667, 0.1667, 0.3576], ["H", 0.8333, 0.5, 0.3576], ["H", 0.0, 0.8333, 0.3576], ["H", 0.0, 0.3333, 0.3576], ["Si", 0.0023, 0.502, 0.0007], ["Si", 0.1606, 0.8308, 0.9984], ["Si", 0.9979, 0.0029, 0.001], ["Si", 0.1627, 0.3284, 0.9995], ["Si", 0.3332, 0.6668, 0.9999], ["Si", 0.3274, 0.166, 0.9987], ["Si", 0.4991, 0.4995, 0.0002], ["Si", 0.6647, 0.8321, 0.0002], ["Si", 0.4974, 0.9954, 0.0003], ["Si", 0.6599, 0.3278, 0.0004], ["Si", 0.8324, 0.6703, 0.9993], ["Si", 0.827, 0.1646, 0.0012], ["C", 0.1672, 0.6681, 0.0145], ["C", 0.3301, 0.999, 0.0124], ["C", 0.1656, 0.1669, 0.015], ["C", 0.33, 0.4978, 0.0132], ["C", 0.4979, 0.831, 0.015], ["C", 0.496, 0.331, 0.0143], ["C", 0.6656, 0.6658, 0.0143], ["C", 0.8301, 0.9999, 0.0146], ["C", 0.6621, 0.1643, 0.0151], ["C", 0.8308, 0.4992, 0.0125], ["C", 0.9977, 0.8344, 0.0144], ["C", 0.9977, 0.3319, 0.0142], ["Si", 0.1672, 0.6674, 0.0574], ["Si", 0.3324, 0.9998, 0.0567], ["Si", 0.167, 0.167, 0.0577], ["Si", 0.3324, 0.4993, 0.0571], ["Si", 0.4994, 0.8327, 0.0577], ["Si", 0.4989, 0.3324, 0.0574], ["Si", 0.6668, 0.6665, 0.0574], ["Si", 0.8326, 0.9998, 0.0576], ["Si", 0.6656, 0.166, 0.0579], ["Si", 0.8327, 0.4999, 0.0569], ["Si", 0.9997, 0.8335, 0.0574], ["Si", 0.9999, 0.3329, 0.0575], ["C", 0.1667, 0.5, 0.0719], ["C", 0.3333, 0.8333, 0.0719], ["C", 0.1667, 1.0, 0.0719], ["C", 0.3333, 0.3333, 0.0719], ["C", 0.5, 0.6667, 0.0719], ["C", 0.5, 0.1667, 0.0719], ["C", 0.6667, 0.5, 0.0719], ["C", 0.8333, 0.8333, 0.0719], ["C", 0.6667, 1.0, 0.0719], ["C", 0.8333, 0.3333, 0.0719], ["C", 0.0, 0.6667, 0.0719], ["C", 0.0, 0.1667, 0.0719], ["Si", 0.1667, 0.5, 0.1152], ["Si", 0.3333, 0.8333, 0.1152], ["Si", 0.1667, 1.0, 0.1152], ["Si", 0.3333, 0.3333, 0.1152], ["Si", 0.5, 0.6667, 0.1152], ["Si", 0.5, 0.1667, 0.1152], ["Si", 0.6667, 0.5, 0.1152], ["Si", 0.8333, 0.8333, 0.1152], ["Si", 0.6667, 1.0, 0.1152], ["Si", 0.8333, 0.3333, 0.1152], ["Si", 0.0, 0.6667, 0.1152], ["Si", 0.0, 0.1667, 0.1152], ["C", 0.1667, 0.6667, 0.1296], ["C", 0.3333, 0.0, 0.1296], ["C", 0.1667, 0.1667, 0.1296], ["C", 0.3333, 0.5, 0.1296], ["C", 0.5, 0.8333, 0.1296], ["C", 0.5, 0.3333, 0.1296], ["C", 0.6667, 0.6667, 0.1296], ["C", 0.8333, 0.0, 0.1296], ["C", 0.6667, 0.1667, 0.1296], ["C", 0.8333, 0.5, 0.1296], ["C", 0.0, 0.8333, 0.1296], ["C", 0.0, 0.3333, 0.1296], ["Si", 0.1667, 0.6667, 0.1728], ["Si", 0.3333, 0.0, 0.1728], ["Si", 0.1667, 0.1667, 0.1728], ["Si", 0.3333, 0.5, 0.1728], ["Si", 0.5, 0.8333, 0.1728], ["Si", 0.5, 0.3333, 0.1728], ["Si", 0.6667, 0.6667, 0.1728], ["Si", 0.8333, 0.0, 0.1728], ["Si", 0.6667, 0.1667, 0.1728], ["Si", 0.8333, 0.5, 0.1728], ["Si", 0.0, 0.8333, 0.1728], ["Si", 0.0, 0.3333, 0.1728], ["C", 1.0, 0.5, 0.1871], ["C", 0.1667, 0.8333, 0.1871], ["C", 0.0, 0.0, 0.1871], ["C", 0.1667, 0.3333, 0.1871], ["C", 0.3333, 0.6667, 0.1871], ["C", 0.3333, 0.1667, 0.1871], ["C", 0.5, 0.5, 0.1871], ["C", 0.6667, 0.8333, 0.1871], ["C", 0.5, 1.0, 0.1871], ["C", 0.6667, 0.3333, 0.1871], ["C", 0.8333, 0.6667, 0.1871], ["C", 0.8333, 0.1667, 0.1871], ["Si", 1.0, 0.5, 0.2304], ["Si", 0.1667, 0.8333, 0.2304], ["Si", 0.0, 0.0, 0.2304], ["Si", 0.1667, 0.3333, 0.2304], ["Si", 0.3333, 0.6667, 0.2304], ["Si", 0.3333, 0.1667, 0.2304], ["Si", 0.5, 0.5, 0.2304], ["Si", 0.6667, 0.8333, 0.2304], ["Si", 0.5, 1.0, 0.2304], ["Si", 0.6667, 0.3333, 0.2304], ["Si", 0.8333, 0.6667, 0.2304], ["Si", 0.8333, 0.1667, 0.2304], ["C", 0.1667, 0.6667, 0.2448], ["C", 0.3333, 0.0, 0.2448], ["C", 0.1667, 0.1667, 0.2448], ["C", 0.3333, 0.5, 0.2448], ["C", 0.5, 0.8333, 0.2448], ["C", 0.5, 0.3333, 0.2448], ["C", 0.6667, 0.6667, 0.2448], ["C", 0.8333, 0.0, 0.2448], ["C", 0.6667, 0.1667, 0.2448], ["C", 0.8333, 0.5, 0.2448], ["C", 0.0, 0.8333, 0.2448], ["C", 0.0, 0.3333, 0.2448], ["H", 0.1667, 0.6667, 0.2693], ["H", 0.3333, 0.0, 0.2693], ["H", 0.1667, 0.1667, 0.2693], ["H", 0.3333, 0.5, 0.2693], ["H", 0.5, 0.8333, 0.2693], ["H", 0.5, 0.3333, 0.2693], ["H", 0.6667, 0.6667, 0.2693], ["H", 0.8333, 0.0, 0.2693], ["H", 0.6667, 0.1667, 0.2693], ["H", 0.8333, 0.5, 0.2693], ["H", 0.0, 0.8333, 0.2693], ["H", 0.0, 0.3333, 0.2693], ["O", 0.5174, 0.1261, 0.8051], ["N", 0.288, 0.1849, 0.8296], ["Hf", 0.6605, 0.6796, 0.695], ["O", 0.0175, 0.9102, 0.9179], ["Si", 0.3023, 0.7707, 0.8014], ["N", 0.6744, 0.0391, 0.7776], ["O", 0.6351, 0.303, 0.9626], ["O", 0.0719, 0.1173, 0.7138], ["O", 0.5204, 0.9324, 0.7274], ["O", 0.8095, 0.3237, 0.9147], ["Si", 0.683, 0.9893, 0.7414], ["Hf", 0.4029, 0.5346, 0.7624], ["O", 0.0728, 0.9751, 0.7672], ["N", 0.9877, 0.668, 0.9082], ["Hf", 0.0878, 0.3715, 0.8686], ["O", 0.3099, 0.6449, 0.7801], ["O", 0.1244, 0.4895, 0.9083], ["Si", 0.9757, 0.8492, 0.7906], ["N", 0.5043, 0.5031, 0.6684], ["Hf", 0.3567, 0.1421, 0.8714], ["O", 0.0058, 0.0215, 0.9644], ["O", 0.3647, 0.8056, 0.9102], ["Hf", 0.1772, 0.194, 0.7564], ["O", 0.3013, 0.3604, 0.787], ["O", 0.4825, 0.635, 0.7195], ["O", 0.3381, 0.1708, 0.6651], ["Hf", 0.3576, 0.8497, 0.6941], ["O", 0.8018, 0.1372, 0.7218], ["N", 0.9628, 0.4112, 0.7851], ["Hf", 0.6351, 0.1337, 0.932], ["O", 0.8088, 0.8017, 0.8024], ["Hf", 0.038, 0.8431, 0.8738], ["Hf", 0.5235, 0.7868, 0.9288], ["O", 0.9919, 0.1633, 0.7727], ["Hf", 0.4739, 0.3141, 0.8054], ["O", 0.0227, 0.5061, 0.9633], ["O", 0.318, 0.1791, 0.9606], ["O", 0.5957, 0.6169, 0.8377], ["Hf", 0.9857, 0.3295, 0.9374], ["O", 0.3509, 0.3243, 0.7185], ["Hf", 0.1894, 0.6816, 0.9309], ["O", 0.9743, 0.4895, 0.6647], ["Hf", 0.4557, 0.0672, 0.7565], ["O", 0.1275, 0.0725, 0.8755], ["O", 0.3391, 0.6744, 0.9619], ["Hf", 0.8809, 0.0333, 0.6929], ["O", 0.9473, 0.687, 0.7802], ["O", 0.4985, 0.9907, 0.6639], ["O", 0.1537, 0.6889, 0.8201], ["Hf", 0.9937, 0.6611, 0.6935], ["O", 0.144, 0.3097, 0.9611], ["O", 0.7157, 0.4139, 0.8006], ["O", 0.4535, 0.8562, 0.8209], ["Si", 0.5818, 0.0178, 0.8117], ["Hf", 0.5021, 0.3481, 0.9353], ["Hf", 0.9373, 0.5351, 0.8169], ["O", 0.3666, 0.1816, 0.767], ["O", 0.6596, 0.8286, 0.9635], ["Hf", 0.4745, 0.4917, 0.8719], ["N", 0.139, 0.8118, 0.9596], ["O", 0.8426, 0.1692, 0.6647], ["O", 0.6665, 0.3242, 0.665], ["Si", 0.9861, 0.77, 0.9398], ["O", 0.1651, 0.3374, 0.6635], ["O", 0.5097, 0.6333, 0.9038], ["Hf", 0.3043, 0.4709, 0.694], ["N", 0.6248, 0.2675, 0.7288], ["Si", 0.7652, 0.7368, 0.8376], ["O", 0.5021, 0.4926, 0.9631], ["Hf", 0.1593, 0.0011, 0.6932], ["O", 0.8171, 0.1752, 0.9634], ["O", 0.8279, 0.66, 0.6639], ["O", 0.308, 0.8812, 0.7755], ["O", 0.7428, 0.8857, 0.7257], ["Hf", 0.8239, 0.0419, 0.8731], ["O", 0.053, 0.9266, 0.8253], ["O", 0.8617, 0.6509, 0.848], ["O", 0.7053, 0.8523, 0.6648], ["Hf", 0.7982, 0.3047, 0.699], ["O", 0.8425, 0.6869, 0.9614], ["Hf", 0.1258, 0.1311, 0.9285], ["O", 0.4997, 0.1695, 0.9086], ["O", 0.3345, 0.2868, 0.9037], ["O", 0.5305, 0.3364, 0.8526], ["N", 0.0029, 0.1769, 0.8386], ["O", 0.7114, 0.077, 0.837], ["Si", 0.1139, 0.1028, 0.8376], ["O", 0.248, 0.9252, 0.8707], ["O", 0.5088, 0.9901, 0.963], ["O", 0.6433, 0.4766, 0.9029], ["Hf", 0.89, 0.2077, 0.8012], ["O", 0.6672, 0.9892, 0.9072], ["N", 0.1736, 0.8362, 0.667], ["Hf", 0.7434, 0.468, 0.7562], ["O", 0.328, 0.0118, 0.7161], ["O", 0.0095, 0.0071, 0.6611], ["Hf", 0.8257, 0.4835, 0.8875], ["O", 0.6831, 0.5312, 0.7158], ["O", 0.2889, 0.462, 0.8564], ["Hf", 0.1038, 0.5373, 0.7514], ["O", 0.1823, 0.6989, 0.7179], ["N", 0.9129, 0.4844, 0.7247], ["O", 0.5682, 0.4945, 0.7706], ["N", 0.9294, 0.4192, 0.8546], ["O", 0.9767, 0.8273, 0.7091], ["N", 0.8281, 0.8645, 0.8653], ["Hf", 0.5131, 0.3276, 0.6964], ["N", 0.9955, 0.1953, 0.9038], ["O", 0.3369, 0.6664, 0.6666], ["N", 0.2009, 0.4335, 0.7357]]}, "definitions": "The barrier for holes is the channel's valence edge less the insulator's, and that for electrons is the insulator's conduction edge less the channel's. By our own rule, the glass's valence edge passes over one filled level for every 20 anions, which in oxides usually puts it 0.2 to 0.7 eV under the highest, and with nitrogen can put it further. Its conduction edge passes over up to as many empty levels that are spread over fewer than ten atoms.", "run_times": ["r²SCAN and HSE06 on the channel's crystal (8 atoms): 8 s on 16 vCPUs (Intel Xeon).", "melt, quench and vibrations of the glass with PET-MAD, 6 runs (99 atoms): 924 to 2,653 s each on 4 vCPUs (AMD EPYC, Intel Xeon).", "r²SCAN relaxation of the glass in the DFT code, 6 runs (99 atoms): 152 to 981 s each on 16 vCPUs (AMD EPYC, Intel Xeon).", "levels of the glass in the DFT code, once with HSE06 and twice with dielectric-dependent PBE0, 6 runs (99 atoms): 371 to 793 s each on 16 vCPUs (AMD EPYC, Intel Xeon).", "melt and quench of the insulator on the channel with PET-MAD, 10 runs (278 atoms): 1,328 to 3,536 s each on 16 vCPUs (AMD EPYC).", "r²SCAN relaxation of the stack in the DFT code, 10 runs (374 atoms): 224 to 483 s each on 16 vCPUs (AMD EPYC, Intel Xeon)."]}